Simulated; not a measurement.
{"material": "amorphous Sb₁₈In₁₂Ge₁₁Te₅₉", "family": "selector and phase-change alloys", "design": {"base": "Te", "second": "Sb", "second_percent": 18, "third": "Ge", "third_percent": 11, "fourth": "In", "fourth_percent": 12}, "nominal_atomic_percent": {"Ge": 11.0, "In": 12.0, "Sb": 18.0, "Te": 59.0}, "method": "A learned potential (a NEP) cooled 6 melts of about 100 atoms (starting temperature 1200 K) at 0.7 to 6.3 K/ps, under 0.3 GPa, and another, PET-MAD, annealed them. r²SCAN+rVV10 then relaxed each glass's atoms and volume at 0 K. The melts were cooled under a load, which was chosen to bring six trial glasses near their measured densities. So fast a quench leaves more disorder than a real glass has, and the composition may really crystallise or unmix. The cells were relaxed in r²SCAN+rVV10 at one k-point, without spin, first by VASP and then more tightly by our DFT code, which moved a cell's atoms by up to 0.52 Å. The density, the neighbours, the spectrum and HSE06's levels are our DFT code's, of the cells as it left them. The moduli, the formation energy and any dielectric constant are VASP's, of the cells as VASP had left them. A cell counts as relaxed if no force is over 0.15 eV/Å. A learned potential proposes how the ions follow a strain or a field, and directions in which it slides are pinned. That can leave one cell's modulus a fifth too high. The moduli are Voigt's averages, an upper bound. Neighbours are counted within 0.4 Å of the sum of their covalent radii but not across four-membered rings, and their means are over the atoms. The mean bond length averages each kind of bond's median. The formation energy is from the elements' crystals and molecules, whose runs had their own cutoff and k-meshes, with no correction. The electrons' responses are plain r²SCAN's. The spectrum is our DFT code's, of independent electrons on a 2×2×2 mesh, with the empty bands raised by HSE06's shift. Tauc's line is fitted where α is 100,000 to 400,000 per cm. The index is at 1550 nm, from that spectrum alone. The index leaves out the defects' absorption, below the Tauc gap or under 0.25 eV in r²SCAN. From that cut up to the foot of the range of Tauc's fit, or to 0.2 eV above the cut if that is higher, ε₂ is capped by a curve of Tauc's form, (1 − cut/E)², which is scaled to meet the spectrum there, so that ε₂ falls to zero with no step. That shape is a choice. The index's standard error holds the cut and the cap still. A nearly gapless cell's index can be a fifth from the others'. In plain r²SCAN the mean gap of the cells is 0.53 eV at Γ, but 0.34 eV on the spectrum's mesh, so a gap at Γ can overstate a cell's band gap.", "check_against_measurements": {"summary": "Against measurements on chalcogenide films and glasses, this method's mean error, and its root-mean-square error in a change, were: density 3% low and 4% (32 cases, and 1 with no value); Young's modulus 14% low and 20% (32 cases); index 7% high and 11% (18 cases); dielectric constant κ 4% high and 24% (8 cases, and 2 with no value); Tauc gap 22% low and 29% (27 cases). Over amorphous materials of all sorts, they were 1% high and 2% for 50 bond lengths, and 1% high and 13% for 53 coordination numbers. Between like materials the Tauc gap did no better than predicting no change. There were too few cases to judge dielectric constant κ. No formation energy or thermal conductivity was compared. The check didn't have the cap on the spectrum, or our DFT code's relaxation, spectra and levels, so the errors with those are untested.", "properties": {"density": {"bar": "met", "least_change_taken_as_resolved": "10%"}, "Young's modulus": {"bar": "missed, with an error in a change of 20%, against a bar of 13% and 44% for predicting no change", "least_change_taken_as_resolved": "22%"}, "refractive index": {"bar": "missed, with an error in a change of 11%, against a bar of 3.5% and 22% for predicting no change", "least_change_taken_as_resolved": "13%"}, "mean bond length": {"bar": "missed, with an error in a change of 2.7% among films, against a bar of 2% and 22% for predicting no change", "least_change_taken_as_resolved": "4%"}, "mean coordination number": {"bar": "missed, with an error in a change of 13% (15% among films), against a bar of 10% and 69% for predicting no change", "least_change_taken_as_resolved": "17%"}}, "failed": {"Tauc gap, between like materials": "an error in a change of 29%, against a bar of 9% and 24% for predicting no change"}}, "density_g_per_cm3": {"mean": 5.773, "standard_error": 0.022, "cells": 6}, "youngs_modulus_gpa": null, "refractive_index": {"mean": 4.53, "standard_error": 0.056, "cells": 6}, "static_dielectric_constant": {"mean": 40.572, "standard_error": 3.237, "cells": 3}, "tauc_gap_ev": {"mean": 0.667, "standard_error": 0.017, "cells": 6}, "mean_coordination": {"mean": 2.937, "standard_error": 0.014, "cells": 6}, "mean_bond_length_angstrom": {"mean": 2.839, "standard_error": 0.009, "cells": 6}, "formation_energy_ev_per_atom": {"mean": -0.078, "standard_error": 0.003, "cells": 6}, "reuss_lower_bound_on_youngs_modulus_gpa": null, "neighbours": {"Ge": {"Ge": {"number": 0.152, "median_distance_angstrom": 2.575}, "In": {"number": 0.091, "median_distance_angstrom": 2.695}, "Sb": {"number": 0.197, "median_distance_angstrom": 2.752}, "Te": {"number": 3.061, "median_distance_angstrom": 2.706}}, "In": {"Ge": {"number": 0.083, "median_distance_angstrom": 2.695}, "Sb": {"number": 0.056, "median_distance_angstrom": 2.899}, "Te": {"number": 4.069, "median_distance_angstrom": 2.863}}, "Sb": {"Ge": {"number": 0.12, "median_distance_angstrom": 2.752}, "In": {"number": 0.037, "median_distance_angstrom": 2.899}, "Sb": {"number": 0.204, "median_distance_angstrom": 2.949}, "Te": {"number": 2.935, "median_distance_angstrom": 2.906}}, "Te": {"Ge": {"number": 0.571, "median_distance_angstrom": 2.706}, "In": {"number": 0.828, "median_distance_angstrom": 2.863}, "Sb": {"number": 0.895, "median_distance_angstrom": 2.906}, "Te": {"number": 0.169, "median_distance_angstrom": 2.841}}}, "spectrum": {"note": "Near and below the gap it includes the defect states that so fast a quench leaves. There one cell's transition can dominate, and so coarse a mesh can exaggerate it.", "photon_energy_ev": [0.2, 0.7, 1.2, 1.7, 2.2, 2.7, 3.2, 3.7], "epsilon_2": [0.0, 1.918, 7.923, 13.783, 18.141, 18.977, 16.97, 14.202]}, "each_cells_hse06_gap_between_levels_at_gamma_ev": [0.804, 0.473, 0.811, 0.854, 0.783, 0.718], "hse06_shift_of_the_spectrum_ev": 0.268, "each_cells_refractive_index": [4.471, 4.568, 4.564, 4.676, 4.278, 4.616], "notes_on_the_results": {"why_null": "Values of youngs_modulus_gpa and reuss_lower_bound_on_youngs_modulus_gpa that aren't known to be sound are left out.", "remarks": ["5 of the 6 melts showed Bragg peaks at first, and ended amorphous only when cooled again, faster.", "Cell 2 gave no response to a field. As VASP had left it, its gap in r²SCAN is under 0.25 eV, which is too narrow for a finite field.", "HSE06's highest filled and lowest empty levels at Γ may be a defect's.", "HSE06's shift is how much further apart it puts the six levels on each side of the gap, on average, than r²SCAN does.", "Tauc's line is fitted to the cells' mean r²SCAN spectrum of independent electrons, raised by HSE06's shift, where α is 100,000 to 400,000 cm⁻¹.", "The cells that have a spectrum have a mean density of 5.773 g/cm³.", "These cells' mean spectrum absorbs at the index's wavelength (α is about 30,000 cm⁻¹, before any cap), so that figure is the real part.", "The index depends on the place and the shape of its cut. With a linear ramp from 0.2 eV below the cut to 0.2 eV above it, in place of the cap, it would be 4.578."]}, "run_times": ["melt and quench on a learned NEP in LAMMPS, and an anneal on PET-MAD-S 1.6, 6 runs (100 atoms): 1,054 to 1,991 s each on 4 vCPUs (AMD EPYC).", "r²SCAN+rVV10 relaxation in our DFT code, 6 runs (100 atoms): 90 to 255 s each on 8 vCPUs (AMD EPYC, Intel Xeon).", "r²SCAN optical spectrum and HSE06 levels in our DFT code, 6 runs (100 atoms): 151 to 234 s each on 16 vCPUs (AMD EPYC, Intel Xeon)."]}